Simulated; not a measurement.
{"formula": "C12H20O2", "space_group": "P2_1", "property": "electric field gradients and quadrupole couplings", "method": {"name": "r²SCAN+rVV10", "program": "dft", "known_error": "In our tests on 74 crystals, 83 quadrupole couplings of various elements lay typically 10% from the measured ones, and within 25% four times in five, though small ones can be far off."}, "notes": ["The gradients are for atoms at rest. Vzz is the tensor's principal value of largest size. A coupling is the size of eQVzz/h, for the isotope's tabulated quadrupole moment Q (Stone, IAEA, INDC(NDS)-0833, 2021). A site's number counts its element's sites in the structure's order.", "Our tests had no ²H. Where water or a CH₃, NH₃ or NH₄ group turns, a measured coupling is an average, and can be far smaller.", "The remaining notes are on the crystal's structure and ground state.", "In a crystal of molecules, the gap in r²SCAN+rVV10 was typically 35 to 45% narrower than by G₀W₀ in our tests."], "caution": "Some of these results are doubtful; see the notes after them.", "values": {"sites": {"C1": {"Vzz_1e21_V_per_m2": 2.24, "asymmetry": 0.61}, "C2": {"Vzz_1e21_V_per_m2": 2.44, "asymmetry": 0.74}, "C3": {"Vzz_1e21_V_per_m2": 0.65, "asymmetry": 0.36}, "C4": {"Vzz_1e21_V_per_m2": 0.4, "asymmetry": 0.44}, "C5": {"Vzz_1e21_V_per_m2": 3.61, "asymmetry": 0.15}, "C6": {"Vzz_1e21_V_per_m2": -0.36, "asymmetry": 0.39}, "C7": {"Vzz_1e21_V_per_m2": -0.43, "asymmetry": 0.17}, "C8": {"Vzz_1e21_V_per_m2": 0.55, "asymmetry": 0.66}, "C9": {"Vzz_1e21_V_per_m2": 4.03, "asymmetry": 0.13}, "C10": {"Vzz_1e21_V_per_m2": 3.16, "asymmetry": 0.57}, "C11": {"Vzz_1e21_V_per_m2": 2.06, "asymmetry": 0.5}, "C12": {"Vzz_1e21_V_per_m2": -0.56, "asymmetry": 0.43}, "H1": {"Vzz_1e21_V_per_m2": 2.69, "asymmetry": 0.03, "isotope": "2H", "quadrupole_coupling_size_MHz": 0.186, "highest_NQR_line_MHz": 0.141}, "H2": {"Vzz_1e21_V_per_m2": 2.78, "asymmetry": 0.03, "isotope": "2H", "quadrupole_coupling_size_MHz": 0.192, "highest_NQR_line_MHz": 0.145}, "H3": {"Vzz_1e21_V_per_m2": 2.99, "asymmetry": 0.15, "isotope": "2H", "quadrupole_coupling_size_MHz": 0.207, "highest_NQR_line_MHz": 0.163}, "H4": {"Vzz_1e21_V_per_m2": 2.72, "asymmetry": 0.03, "isotope": "2H", "quadrupole_coupling_size_MHz": 0.188, "highest_NQR_line_MHz": 0.143}, "H5": {"Vzz_1e21_V_per_m2": 2.82, "asymmetry": 0.07, "isotope": "2H", "quadrupole_coupling_size_MHz": 0.195, "highest_NQR_line_MHz": 0.15}, "H6": {"Vzz_1e21_V_per_m2": 2.79, "asymmetry": 0.02, "isotope": "2H", "quadrupole_coupling_size_MHz": 0.193, "highest_NQR_line_MHz": 0.146}, "H7": {"Vzz_1e21_V_per_m2": 2.62, "asymmetry": 0.0, "isotope": "2H", "quadrupole_coupling_size_MHz": 0.181, "highest_NQR_line_MHz": 0.136}, "H8": {"Vzz_1e21_V_per_m2": 2.83, "asymmetry": 0.03, "isotope": "2H", "quadrupole_coupling_size_MHz": 0.196, "highest_NQR_line_MHz": 0.148}, "H9": {"Vzz_1e21_V_per_m2": 2.78, "asymmetry": 0.02, "isotope": "2H", "quadrupole_coupling_size_MHz": 0.192, "highest_NQR_line_MHz": 0.145}, "H10": {"Vzz_1e21_V_per_m2": 2.91, "asymmetry": 0.16, "isotope": "2H", "quadrupole_coupling_size_MHz": 0.201, "highest_NQR_line_MHz": 0.159}, "H11": {"Vzz_1e21_V_per_m2": 2.7, "asymmetry": 0.03, "isotope": "2H", "quadrupole_coupling_size_MHz": 0.187, "highest_NQR_line_MHz": 0.141}, "H12": {"Vzz_1e21_V_per_m2": 2.6, "asymmetry": 0.05, "isotope": "2H", "quadrupole_coupling_size_MHz": 0.18, "highest_NQR_line_MHz": 0.137}, "H13": {"Vzz_1e21_V_per_m2": 2.63, "asymmetry": 0.08, "isotope": "2H", "quadrupole_coupling_size_MHz": 0.182, "highest_NQR_line_MHz": 0.14}, "H14": {"Vzz_1e21_V_per_m2": 2.63, "asymmetry": 0.02, "isotope": "2H", "quadrupole_coupling_size_MHz": 0.182, "highest_NQR_line_MHz": 0.137}, "H15": {"Vzz_1e21_V_per_m2": 2.69, "asymmetry": 0.07, "isotope": "2H", "quadrupole_coupling_size_MHz": 0.186, "highest_NQR_line_MHz": 0.143}, "H16": {"Vzz_1e21_V_per_m2": 2.93, "asymmetry": 0.06, "isotope": "2H", "quadrupole_coupling_size_MHz": 0.203, "highest_NQR_line_MHz": 0.155}, "H17": {"Vzz_1e21_V_per_m2": 2.92, "asymmetry": 0.07, "isotope": "2H", "quadrupole_coupling_size_MHz": 0.202, "highest_NQR_line_MHz": 0.155}, "H18": {"Vzz_1e21_V_per_m2": 2.82, "asymmetry": 0.03, "isotope": "2H", "quadrupole_coupling_size_MHz": 0.195, "highest_NQR_line_MHz": 0.148}, "H19": {"Vzz_1e21_V_per_m2": 2.72, "asymmetry": 0.02, "isotope": "2H", "quadrupole_coupling_size_MHz": 0.188, "highest_NQR_line_MHz": 0.142}, "H20": {"Vzz_1e21_V_per_m2": 2.73, "asymmetry": 0.03, "isotope": "2H", "quadrupole_coupling_size_MHz": 0.189, "highest_NQR_line_MHz": 0.143}, "O1": {"Vzz_1e21_V_per_m2": -15.3, "asymmetry": 0.97, "Vzz_axis": "at 87° to the line to its nearest atom, an H", "isotope": "17O", "quadrupole_coupling_size_MHz": 9.46, "highest_NQR_line_MHz": 2.52}, "O2": {"Vzz_1e21_V_per_m2": 15.1, "asymmetry": 0.98, "isotope": "17O", "quadrupole_coupling_size_MHz": 9.33, "highest_NQR_line_MHz": 2.48}}}, "structure": {"cell": {"a": 6.979, "b": 7.077, "c": 10.882, "beta": 99.22}, "sites": [["C", "2a", 0.0347, 0.0482, 0.3617], ["C", "2a", 0.0098, 0.4486, 0.7432], ["C", "2a", 0.1063, 0.7799, 0.2296], ["C", "2a", 0.0834, 0.709, 0.6021], ["C", "2a", 0.1828, 0.5, 0.8395], ["C", "2a", 0.2677, 0.6946, 0.8187], ["C", "2a", 0.2871, 0.7151, 0.6802], ["C", "2a", 0.3308, 0.0771, 0.6888], ["C", "2a", 0.3732, 0.1091, 0.1156], ["C", "2a", 0.3986, 0.8881, 0.6509], ["C", "2a", 0.4499, 0.3722, 0.4094], ["C", "2a", 0.4567, 0.7284, 0.9088], ["H", "2a", 0.0072, 0.8432, 0.6105], ["H", "2a", -0.0199, 0.1503, 0.7734], ["H", "2a", 0.0972, 0.0761, 0.0309], ["H", "2a", 0.0959, 0.6975, 0.5032], ["H", "2a", 0.1627, 1.0081, 0.4273], ["H", "2a", 0.1532, 0.7883, 0.1387], ["H", "2a", 0.1612, 0.7992, 0.8402], ["H", "2a", 0.2345, 0.7633, 0.3006], ["H", "2a", 0.1894, 0.1146, 0.6354], ["H", "2a", 0.1563, 0.3664, 0.993], ["H", "2a", 0.313, 0.0791, 0.7868], ["H", "2a", 0.295, 0.3916, 0.838], ["H", "2a", 0.3277, 0.1476, 0.2039], ["H", "2a", 0.3661, 0.5908, 0.6541], ["H", "2a", 0.412, -0.0409, 0.1197], ["H", "2a", 0.3697, 0.4953, 0.4321], ["H", "2a", 0.401, 0.2354, 0.4368], ["H", "2a", 0.4328, 0.1882, 0.6735], ["H", "2a", 0.4297, 0.6981, 1.0032], ["H", "2a", 0.498, 0.8774, 0.907], ["O", "2a", 0.1305, 0.497, 0.9618], ["O", "2a", 0.2172, 0.1396, 0.015]], "relaxed_in": "r²SCAN+rVV10", "starting_structure": "a measured one from the Crystallography Open Database"}, "ground_state": {"method": "r²SCAN+rVV10", "program": "dft", "energy_above_hull_meV_per_atom": 131, "magnetic_order": "none"}, "notes_on_the_results": {"notes": ["By Löwdin's projections, O1's p orbital along the axis of Vzz holds 1.90 electrons, and the two across it 1.50 each on average; O2's p orbital along the axis of Vzz holds 1.34 electrons, and the two across it 1.78 each on average. These counts move charge from anions to cations, so they compare only between sites with like neighbours, and to about 0.03 electron. In our tests such counts followed large changes of a gradient, but not always those of about 10%.", "Where the asymmetry is near 1, Vzz's sign and axis say little.", "The remaining notes are on the crystal's structure and ground state.", "The crystal's relaxation moved far from the starting structure.", "Its volume ends 11% smaller and its cell's c ends 16% shorter than in the measured structure from which it began. The calculation leaves out thermal and zero-point expansion.", "Another structure of this formula, a measured one (COD 2206542) in space group P2_12_12_1, made of separate C₆H₁₀O molecules, lies 31 meV per atom below the crystal."]}, "run_times": {"this_property": ["r²SCAN+rVV10 single point with electric field gradients (68 atoms, 90 k-points): 32 s on 16 vCPUs (Intel Xeon).", "r²SCAN+rVV10 single point (68 atoms, 90 k-points): 59 s on 16 vCPUs (Intel Xeon).", "Together these used 24 vCPU-minutes."]}}